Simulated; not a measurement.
{"formula": "LaAu3Ga4", "space_group": "P4/mmm", "property": "plasma frequency and Fermi velocity", "method": {"name": "r²SCAN", "program": "The DFT code and BoltzTraP2 26.3.1", "known_error": "In our tests on 28 metals, its plasma frequencies missed the measured ones by 13% in the median and were mostly too high, most of all in the magnets Fe and FeSn, at 1.7 and 2.6 times the measured."}, "notes": ["BoltzTraP2 interpolated the bands from 792 irreducible k-points. The sums over the Fermi surface are at 300 K, without spin–orbit coupling. The plasma frequency is Drude's, unscreened. All electrons are taken to have one mean free path λ, which isn't calculated. Correlations that make electrons heavier are left out."], "structure": {"cell": {"a": 4.363, "c": 8.501}, "sites": [["La", "1a", 0, 0, 0], ["Au", "1b", 0, 0, 0.5], ["Au", "2h", 0.5, 0.5, 0.1601], ["Ga", "4i", 0, 0.5, 0.3265]], "relaxed_in": "r²SCAN", "starting_structure": "a calculated one from the Alexandria database"}, "values": {"plasma_frequency_eV": 5.63, "rms_fermi_velocity_1e5_m_per_s": 7.5, "resistivity_times_mean_free_path_1e-16_ohm_m2": 12.8, "lowest_plasma_frequency_eV": 4.06, "highest_plasma_frequency_eV": 6.27, "resistivity_times_mean_free_path_along_best_axis_1e-16_ohm_m2": 10.5, "resistivity_times_mean_free_path_along_worst_axis_1e-16_ohm_m2": 22.8}, "ground_state": {"method": "r²SCAN", "program": "dft", "energy_above_hull_meV_per_atom": 18, "magnetic_order": "none"}, "notes_on_the_results": {"notes": ["The plasma frequency is 6.27 eV in the ab plane and 4.06 along c, with a root mean square of 5.63. On their own k-mesh, these sums have 0.44 states per eV and atom at the Fermi level.", "The resistivity times λ is 10.5 × 10⁻¹⁶ Ω m² in the ab plane and 22.8 along c, with a harmonic mean of 12.8."]}, "run_times": {"this_property": ["r²SCAN single point with band energies, 2 runs (8 atoms, 294 k-points): 23 s (bands at 60 k-points) and 30 s (bands at 126 k-points) on 4 vCPUs (AMD EPYC).", "r²SCAN single point with band energies, 5 runs (8 atoms, 294 k-points): from 10 s (bands at 320 k-points) to 19 s (bands at 792 k-points) on 16 vCPUs (AMD EPYC), summing to 64 s.", "BoltzTraP2, band interpolation and Boltzmann transport, 4 runs (8 atoms, 5 bands): from 7 s (60 irreducible k-points) to 12 s (792 irreducible k-points) on 4 vCPUs (AMD EPYC), summing to 36 s.", "Together these used 23 vCPU-minutes."]}}